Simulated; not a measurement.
{"material": "Pm-3m ZrRh₃(100) on I4₁/amd YSi₂(001)", "family": "joints between two conductors", "design": {"substrate": "YSi2", "film": "ZrRh3", "fit": 1}, "method": "One abrupt interface between two stoichiometric slabs in vacuum, at 0 K, with the film strained to the substrate. Indices are on the axes of each space group's standard setting. Each crystal was relaxed beforehand in r²SCAN+rVV10 in VASP. The learned potential PET-MAD ranked its faces and endings, and with D3 chose the arrangement, and but for magnetic metals and some other magnets set the film's thinning and inner displacements and each slab's far face, which DFT holds as they are. r²SCAN+rVV10 in our DFT code (PAW, 480 eV, dipole correction) relaxed up to 6 Å on each side of the interface, and the same atoms of each slab alone, for up to three pairs of endings. The values are those of the pair with the highest work of separation less the cost of its two cuts, which is the potential's less what the bare slabs gain in DFT.", "check_against_measurements": {"summary": "The works were compared with published values for 30 pairs. The 6 pairs of solid elements, whose values rest on estimated surface energies, were 0.27 J/m² off (root mean square), but the 24 of a metal on a carbide, nitride or boride, mostly measured as liquid drops and then raised by 28% (the median by which the solid metals' calculated surface energies exceed their liquids' measured surface tensions), were 1.3 J/m² too high on average, and their differences hardly beat predicting none (1.15 against 1.26 J/m²). The work functions of 41 faces, nearly all of elements, were 0.31 eV off, and 0.11 eV too low on average. Works between other compounds, and the distance, are unchecked. About a fifth of the library was added after this comparison: most of its magnets, ordered alloys and semimetals, every crystal of over 24 atoms, and those with Pr, Nd or a noble gas.", "properties": {"work of separation": {"bar": "missed, with an error in a change of 1.18 J/m², against a bar of 0.45 and 1.44 for predicting no change", "least_change_taken_as_resolved": "1.45 J/m²"}, "contact potential": {"bar": "missed, with an error in a change of 0.41 eV, against a bar of 0.30 and 0.82 for predicting no change", "least_change_taken_as_resolved": "0.45 eV"}}}, "warnings": ["Nothing tests how far the two crystals would react in time, or whether this interface could be grown. Other faces, endings or oxygen contents can give very different values."], "substrate": {"formula": "YSi2", "space_group": "I4_1/amd", "lattice_lengths_A": [3.953, 3.953, 14.593], "face": "(001)", "cells_in_the_ending": 1, "outer_planes_before_relaxing": "Si, Y at 1.2 Å, Si at 2.4 Å", "on_the_relaxed_bare_face": "each element's outermost atom lies at a depth of 0.0 Å for Si and 1.1 Å for Y", "bare_work_function_eV": 4.48}, "film": {"formula": "ZrRh3", "space_group": "Pm-3m", "lattice_lengths_A": [3.922, 3.922, 3.922], "face": "(100)", "cells_in_the_ending": 1, "outer_planes_before_relaxing": "Rh₂, ZrRh at 2.0 Å", "on_the_relaxed_bare_face": "each element's outermost atom lies at a depth of 0.0 Å for Rh and 1.9 Å for Zr", "note": "The lattice lengths are the unstrained crystal's, and the bare levels the strained film's.", "bare_work_function_eV": 4.8}, "fit": "1 cell of ZrRh₃(100) on 1 of YSi₂(001), with [001] along [010], in 15.6 Å² and 24 atoms; the film is strained by +0.8% and +0.8% in the plane and −0.7% along its normal", "values": {"work_of_separation_J_per_m2": 6.13, "shortest_distance_across_A": 2.3, "contact_potential_eV": 0.33}, "standard_errors": {}, "definitions": {"work_of_separation_J_per_m2": "The energy to part the interface into two relaxed slabs, with the film still strained.", "shortest_distance_across_A": "The shortest distance between an atom of the substrate and one of the film.", "contact_potential_eV": "The film's work function less the substrate's, on the bare faces that join."}, "search": ["the learned potential PET-MAD, with D3's dispersion, relaxed 32 placings of 2 pairs of endings, and has a work of separation of 6.30 J/m² for this one", "YSi₂ ends, before relaxing and in one cell of its face, in Si, Y at 1.2 Å, Si at 2.4 Å", "ZrRh₃ ends, before relaxing and in one cell of its face, in Rh₂, ZrRh at 2.0 Å"], "other_endings": [], "bonding": "shortest distance across 2.30 Å (Rh–Si, the film's atom first); contacts within 1.17 times their covalent radii and 0.7 Å of both atoms' shortest: Rh–Si 25.6 per nm² at 2.30 Å", "structure": {"cell_A": [[3.953, 0.0, 0.0], [0.0, 3.953, 0.0], [0.0, 0.0, 38.4]], "symbols": "Si Y Si Si Y Si Si Y Si Si Y Si Zr Rh Rh Rh Zr Rh Rh Rh Zr Rh Rh Rh", "substrate_atoms": 12, "positions_from_the_learned_potential_A": [[1.98, 3.95, 7.26], [0.0, 1.97, 8.36], [1.98, 3.95, 9.55], [1.98, 1.97, 10.8], [3.95, 3.95, 11.99], [1.98, 1.98, 13.11], [0.0, 1.98, 14.36], [1.98, 0.0, 15.5], [0.0, 1.97, 16.69], [3.94, 3.95, 17.88], [1.97, 1.98, 19.08], [3.95, 0.0, 20.23], [1.97, 1.98, 31.06], [3.95, 0.0, 31.14], [3.95, 1.98, 29.24], [1.97, 0.0, 29.24], [1.97, 1.98, 27.27], [3.95, 0.0, 27.28], [3.95, 1.98, 25.35], [1.97, 0.0, 25.35], [1.97, 1.98, 23.42], [3.95, 0.0, 23.4], [3.95, 1.98, 21.41], [1.97, 0.0, 21.42]], "relaxed_positions_A": [[1.98, 3.95, 7.26], [0.0, 1.97, 8.36], [1.98, 3.95, 9.55], [1.98, 1.97, 10.8], [3.95, 3.95, 11.99], [1.98, 1.98, 13.11], [0.0, 1.98, 14.36], [1.97, 0.0, 15.57], [-0.0, 1.98, 16.73], [3.95, 3.95, 18.01], [1.97, 1.98, 19.23], [3.95, 0.0, 20.43], [1.97, 1.98, 31.22], [3.95, -0.0, 31.29], [3.95, 1.98, 29.4], [1.97, 0.0, 29.4], [1.97, 1.98, 27.42], [3.95, 0.0, 27.44], [3.95, 1.98, 25.51], [1.97, 0.0, 25.5], [1.97, 1.98, 23.6], [3.95, 0.0, 23.58], [3.95, 1.98, 21.6], [1.97, 0.0, 21.61]], "largest_force_eV_per_A": 0.019}, "run_times": ["structure search with the learned potential PET-MAD and D3 (24 atoms): 107 s on 16 vCPUs (AMD EPYC).", "r²SCAN+rVV10 relaxation of a slab in our DFT code, 3 runs (12 to 24 atoms): 27 to 88 s each on 16 vCPUs (Intel Xeon).", "r²SCAN+rVV10 single point of a slab in our DFT code, 3 runs (12 to 24 atoms): 27 to 55 s each on 16 vCPUs (Intel Xeon)."]}